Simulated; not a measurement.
{"series": "NH₃ splitting across Zr–O in amorphous films", "what_changes": "the film", "about": "These values are gathered from the members' own records, and the series may have further members that aren't given here. A pair of members is compared in the methods that have both. The methods disagree on it if two put it in opposite orders, each by more than any stated margin, and it's otherwise too close to tell if one is within that margin. Signs are counted likewise. A percentage is null where the mean size is within the margin. Agreement between methods doesn't show that they're right.", "quantities": [{"quantity": "the lowest top over the free gas, in eV", "methods_and_checks": ["Plane-wave PAW DFT in VASP 6.6.1, at Γ, in periodic amorphous cells with no surface, which a learned potential quenched or annealed and DFT relaxed. The learned potential PET-MAD searched the bonds, and r²SCAN+rVV10 repeated a few. The other methods are single points at its structures. A molecule H–Y splits across a bond M–X, to give M–Y and X–H. It reacts, with no second one to help it, and energies have no zero-point term. A top is a path's highest saddle, and its barrier counts from the lowest minimum found before it, inside the film. A lowest value is among the few bonds that DFT repeated, and a typical one is a mean over about three near the potential's median. Energies over the free gas include the strain of making room in a cell of fixed volume, which a surface would spare, and which can outweigh the bonds' own energies in a dense film or for a large molecule. At a metal, Y usually ends among several cations, of which M is only one and needn't be the nearest, so a film's different bonds can give much the same products. In a silicate X may have no second Si, so that the reaction there cuts no bridge between two Si. These reactions missed our thin check against measurements: the lowest energies of reaction were about 1.1 eV (530%) too low, the measured ones lay between our lowest and typical ones, and one of three orders was wrong. In small molecules all four functionals put such tops about 0.2 eV (15%) under CCSD(T)'s, so their agreement doesn't bound the error. A typical value is also unsure by about 0.2 eV (11 to 27%), from the choice of bonds. In films with a metal, a harder search moved values by up to 0.4 eV (about half their size), and a large molecule's typical ones by far more."], "members": [{"member": "amorphous ZrO₂", "note": "Of the 6 bonds studied, the molecule splits at another bond first at 1. M and X stay bonded.", "r²SCAN+rVV10": 0.21, "r²SCAN": 0.56, "rev-vdW-DF2": 0.37, "PBE0-D3(BJ)": 0.13}, {"member": "amorphous ZrSiO₄", "note": "M and X stay bonded.", "r²SCAN+rVV10": 0.02, "r²SCAN": 0.32, "rev-vdW-DF2": 0.24, "PBE0-D3(BJ)": -0.08}, {"member": "amorphous Zr₂Al₂O₇", "note": "M and X stay bonded.", "r²SCAN+rVV10": 1.03, "r²SCAN": 1.37, "rev-vdW-DF2": 1.26, "PBE0-D3(BJ)": 0.91}], "agreement": {"margin": 0.1, "all methods": {"on_each_member's_sign": {"agree": 2, "disagree": 0, "too_close_to_tell": 1}, "on_each_pair's_order": {"agree": 3, "disagree": 0}}, "r²SCAN against r²SCAN+rVV10": {"on_each_member's_sign": {"agree": 2, "disagree": 0, "too_close_to_tell": 1}, "on_each_pair's_order": {"agree": 3, "disagree": 0}, "mean_difference": 0.33, "mean_absolute_difference_as_percent_of_the_mean_size": 78.6, "mean_absolute_difference_in_changes_between_members_as_percent_of_their_mean_size": 5.0}, "rev-vdW-DF2 against r²SCAN+rVV10": {"on_each_member's_sign": {"agree": 2, "disagree": 0, "too_close_to_tell": 1}, "on_each_pair's_order": {"agree": 3, "disagree": 0}, "mean_difference": 0.203, "mean_absolute_difference_as_percent_of_the_mean_size": 48.4, "mean_absolute_difference_in_changes_between_members_as_percent_of_their_mean_size": 6.9}, "PBE0-D3(BJ) against r²SCAN+rVV10": {"on_each_member's_sign": {"agree": 2, "disagree": 0, "too_close_to_tell": 1}, "on_each_pair's_order": {"agree": 3, "disagree": 0}, "mean_difference": -0.1, "mean_absolute_difference_as_percent_of_the_mean_size": 23.8, "mean_absolute_difference_in_changes_between_members_as_percent_of_their_mean_size": 4.0}}}, {"quantity": "the barrier at the bond with the lowest top, in eV", "methods_and_checks": ["Plane-wave PAW DFT in VASP 6.6.1, at Γ, in periodic amorphous cells with no surface, which a learned potential quenched or annealed and DFT relaxed. The learned potential PET-MAD searched the bonds, and r²SCAN+rVV10 repeated a few. The other methods are single points at its structures. A molecule H–Y splits across a bond M–X, to give M–Y and X–H. It reacts, with no second one to help it, and energies have no zero-point term. A top is a path's highest saddle, and its barrier counts from the lowest minimum found before it, inside the film. A lowest value is among the few bonds that DFT repeated, and a typical one is a mean over about three near the potential's median. Energies over the free gas include the strain of making room in a cell of fixed volume, which a surface would spare, and which can outweigh the bonds' own energies in a dense film or for a large molecule. At a metal, Y usually ends among several cations, of which M is only one and needn't be the nearest, so a film's different bonds can give much the same products. In a silicate X may have no second Si, so that the reaction there cuts no bridge between two Si. These reactions missed our thin check against measurements: the lowest energies of reaction were about 1.1 eV (530%) too low, the measured ones lay between our lowest and typical ones, and one of three orders was wrong. In small molecules all four functionals put such tops about 0.2 eV (15%) under CCSD(T)'s, so their agreement doesn't bound the error. A typical value is also unsure by about 0.2 eV (11 to 27%), from the choice of bonds. In films with a metal, a harder search moved values by up to 0.4 eV (about half their size), and a large molecule's typical ones by far more."], "members": [{"member": "amorphous ZrO₂", "note": "Of the 6 bonds studied, the molecule splits at another bond first at 1. M and X stay bonded.", "r²SCAN+rVV10": 0.57, "r²SCAN": 0.58, "rev-vdW-DF2": 0.55, "PBE0-D3(BJ)": 0.64}, {"member": "amorphous ZrSiO₄", "note": "M and X stay bonded.", "r²SCAN+rVV10": 0.84, "r²SCAN": 0.85, "rev-vdW-DF2": 0.82, "PBE0-D3(BJ)": 0.79}, {"member": "amorphous Zr₂Al₂O₇", "note": "M and X stay bonded.", "r²SCAN+rVV10": 1.35, "r²SCAN": 1.35, "rev-vdW-DF2": 1.37, "PBE0-D3(BJ)": 1.33}], "agreement": {"margin": 0.1, "all methods": {"on_each_member's_sign": {"agree": 3, "disagree": 0}, "on_each_pair's_order": {"agree": 3, "disagree": 0}}, "r²SCAN against r²SCAN+rVV10": {"on_each_member's_sign": {"agree": 3, "disagree": 0}, "on_each_pair's_order": {"agree": 3, "disagree": 0}, "mean_difference": 0.00667, "mean_absolute_difference_as_percent_of_the_mean_size": 0.7, "mean_absolute_difference_in_changes_between_members_as_percent_of_their_mean_size": 1.3}, "rev-vdW-DF2 against r²SCAN+rVV10": {"on_each_member's_sign": {"agree": 3, "disagree": 0}, "on_each_pair's_order": {"agree": 3, "disagree": 0}, "mean_difference": -0.00667, "mean_absolute_difference_as_percent_of_the_mean_size": 2.2, "mean_absolute_difference_in_changes_between_members_as_percent_of_their_mean_size": 5.1}, "PBE0-D3(BJ) against r²SCAN+rVV10": {"on_each_member's_sign": {"agree": 3, "disagree": 0}, "on_each_pair's_order": {"agree": 3, "disagree": 0}, "mean_difference": 0.0, "mean_absolute_difference_as_percent_of_the_mean_size": 5.1, "mean_absolute_difference_in_changes_between_members_as_percent_of_their_mean_size": 15.4}}}, {"quantity": "the lowest energy of reaction, in eV", "methods_and_checks": ["Plane-wave PAW DFT in VASP 6.6.1, at Γ, in periodic amorphous cells with no surface, which a learned potential quenched or annealed and DFT relaxed. The learned potential PET-MAD searched the bonds, and r²SCAN+rVV10 repeated a few. The other methods are single points at its structures. A molecule H–Y splits across a bond M–X, to give M–Y and X–H. It reacts, with no second one to help it, and energies have no zero-point term. A top is a path's highest saddle, and its barrier counts from the lowest minimum found before it, inside the film. A lowest value is among the few bonds that DFT repeated, and a typical one is a mean over about three near the potential's median. Energies over the free gas include the strain of making room in a cell of fixed volume, which a surface would spare, and which can outweigh the bonds' own energies in a dense film or for a large molecule. At a metal, Y usually ends among several cations, of which M is only one and needn't be the nearest, so a film's different bonds can give much the same products. In a silicate X may have no second Si, so that the reaction there cuts no bridge between two Si. These reactions missed our thin check against measurements: the lowest energies of reaction were about 1.1 eV (530%) too low, the measured ones lay between our lowest and typical ones, and one of three orders was wrong. In small molecules all four functionals put such tops about 0.2 eV (15%) under CCSD(T)'s, so their agreement doesn't bound the error. A typical value is also unsure by about 0.2 eV (11 to 27%), from the choice of bonds. In films with a metal, a harder search moved values by up to 0.4 eV (about half their size), and a large molecule's typical ones by far more."], "members": [{"member": "amorphous ZrO₂", "note": "M and X stay bonded.", "r²SCAN+rVV10": -0.21, "r²SCAN": 0.17, "rev-vdW-DF2": -0.06, "PBE0-D3(BJ)": -0.13}, {"member": "amorphous ZrSiO₄", "note": "M and X stay bonded.", "r²SCAN+rVV10": -0.77, "r²SCAN": -0.47, "rev-vdW-DF2": -0.52, "PBE0-D3(BJ)": -0.93}, {"member": "amorphous Zr₂Al₂O₇", "note": "M and X stay bonded.", "r²SCAN+rVV10": 0.57, "r²SCAN": 0.92, "rev-vdW-DF2": 0.78, "PBE0-D3(BJ)": 0.47}], "agreement": {"margin": 0.1, "all methods": {"on_each_member's_sign": {"agree": 2, "disagree": 1}, "on_each_pair's_order": {"agree": 3, "disagree": 0}}, "r²SCAN against r²SCAN+rVV10": {"on_each_member's_sign": {"agree": 2, "disagree": 1}, "on_each_pair's_order": {"agree": 3, "disagree": 0}, "mean_difference": 0.343, "mean_absolute_difference_as_percent_of_the_mean_size": 66.5, "mean_absolute_difference_in_changes_between_members_as_percent_of_their_mean_size": 6.0}, "rev-vdW-DF2 against r²SCAN+rVV10": {"on_each_member's_sign": {"agree": 2, "disagree": 0, "too_close_to_tell": 1}, "on_each_pair's_order": {"agree": 3, "disagree": 0}, "mean_difference": 0.203, "mean_absolute_difference_as_percent_of_the_mean_size": 39.4, "mean_absolute_difference_in_changes_between_members_as_percent_of_their_mean_size": 7.5}, "PBE0-D3(BJ) against r²SCAN+rVV10": {"on_each_member's_sign": {"agree": 3, "disagree": 0}, "on_each_pair's_order": {"agree": 3, "disagree": 0}, "mean_difference": -0.06, "mean_absolute_difference_as_percent_of_the_mean_size": 21.9, "mean_absolute_difference_in_changes_between_members_as_percent_of_their_mean_size": 17.9}}}, {"quantity": "a typical top over the free gas, in eV", "methods_and_checks": ["Plane-wave PAW DFT in VASP 6.6.1, at Γ, in periodic amorphous cells with no surface, which a learned potential quenched or annealed and DFT relaxed. The learned potential PET-MAD searched the bonds, and r²SCAN+rVV10 repeated a few. The other methods are single points at its structures. A molecule H–Y splits across a bond M–X, to give M–Y and X–H. It reacts, with no second one to help it, and energies have no zero-point term. A top is a path's highest saddle, and its barrier counts from the lowest minimum found before it, inside the film. A lowest value is among the few bonds that DFT repeated, and a typical one is a mean over about three near the potential's median. Energies over the free gas include the strain of making room in a cell of fixed volume, which a surface would spare, and which can outweigh the bonds' own energies in a dense film or for a large molecule. At a metal, Y usually ends among several cations, of which M is only one and needn't be the nearest, so a film's different bonds can give much the same products. In a silicate X may have no second Si, so that the reaction there cuts no bridge between two Si. These reactions missed our thin check against measurements: the lowest energies of reaction were about 1.1 eV (530%) too low, the measured ones lay between our lowest and typical ones, and one of three orders was wrong. In small molecules all four functionals put such tops about 0.2 eV (15%) under CCSD(T)'s, so their agreement doesn't bound the error. A typical value is also unsure by about 0.2 eV (11 to 27%), from the choice of bonds. In films with a metal, a harder search moved values by up to 0.4 eV (about half their size), and a large molecule's typical ones by far more."], "members": [{"member": "amorphous ZrO₂", "note": "It's over 2 bonds. Of the 3 typical bonds studied, the molecule splits at another bond first at 1. M and X stay bonded at 2 of them. A doubt at one of them: With the gas taken from the path's start, the film relaxes to a form 1.30 eV over its first, so energies over the bare film may be too high by as much, and the barrier off by as much.", "r²SCAN+rVV10": 2.66, "r²SCAN": 3.01, "rev-vdW-DF2": 2.8, "PBE0-D3(BJ)": 2.52}, {"member": "amorphous ZrSiO₄", "note": "It's over 3 bonds. M and X stay bonded at 2 of them. A doubt at one of them: With the gas taken from the path's start, the film relaxes to a form 0.23 eV over its first, so energies over the bare film may be too high by as much, and the barrier off by as much.", "r²SCAN+rVV10": 2.02, "r²SCAN": 2.33, "rev-vdW-DF2": 2.12, "PBE0-D3(BJ)": 2.04}, {"member": "amorphous Zr₂Al₂O₇", "note": "It's over 3 bonds. M and X stay bonded at 3 of them. A doubt at one of them: With the gas taken from the path's start, the film relaxes to a form 2.61 eV over its first, so energies over the bare film may be too high by as much, and the barrier off by as much.", "r²SCAN+rVV10": 3.49, "r²SCAN": 3.83, "rev-vdW-DF2": 3.59, "PBE0-D3(BJ)": 3.37}], "agreement": {"margin": 0.1, "all methods": {"on_each_member's_sign": {"agree": 3, "disagree": 0}, "on_each_pair's_order": {"agree": 3, "disagree": 0}}, "r²SCAN against r²SCAN+rVV10": {"on_each_member's_sign": {"agree": 3, "disagree": 0}, "on_each_pair's_order": {"agree": 3, "disagree": 0}, "mean_difference": 0.333, "mean_absolute_difference_as_percent_of_the_mean_size": 12.2, "mean_absolute_difference_in_changes_between_members_as_percent_of_their_mean_size": 2.7}, "rev-vdW-DF2 against r²SCAN+rVV10": {"on_each_member's_sign": {"agree": 3, "disagree": 0}, "on_each_pair's_order": {"agree": 3, "disagree": 0}, "mean_difference": 0.113, "mean_absolute_difference_as_percent_of_the_mean_size": 4.2, "mean_absolute_difference_in_changes_between_members_as_percent_of_their_mean_size": 2.7}, "PBE0-D3(BJ) against r²SCAN+rVV10": {"on_each_member's_sign": {"agree": 3, "disagree": 0}, "on_each_pair's_order": {"agree": 3, "disagree": 0}, "mean_difference": -0.08, "mean_absolute_difference_as_percent_of_the_mean_size": 3.4, "mean_absolute_difference_in_changes_between_members_as_percent_of_their_mean_size": 10.9}}}, {"quantity": "a typical energy of reaction, in eV", "methods_and_checks": ["Plane-wave PAW DFT in VASP 6.6.1, at Γ, in periodic amorphous cells with no surface, which a learned potential quenched or annealed and DFT relaxed. The learned potential PET-MAD searched the bonds, and r²SCAN+rVV10 repeated a few. The other methods are single points at its structures. A molecule H–Y splits across a bond M–X, to give M–Y and X–H. It reacts, with no second one to help it, and energies have no zero-point term. A top is a path's highest saddle, and its barrier counts from the lowest minimum found before it, inside the film. A lowest value is among the few bonds that DFT repeated, and a typical one is a mean over about three near the potential's median. Energies over the free gas include the strain of making room in a cell of fixed volume, which a surface would spare, and which can outweigh the bonds' own energies in a dense film or for a large molecule. At a metal, Y usually ends among several cations, of which M is only one and needn't be the nearest, so a film's different bonds can give much the same products. In a silicate X may have no second Si, so that the reaction there cuts no bridge between two Si. These reactions missed our thin check against measurements: the lowest energies of reaction were about 1.1 eV (530%) too low, the measured ones lay between our lowest and typical ones, and one of three orders was wrong. In small molecules all four functionals put such tops about 0.2 eV (15%) under CCSD(T)'s, so their agreement doesn't bound the error. A typical value is also unsure by about 0.2 eV (11 to 27%), from the choice of bonds. In films with a metal, a harder search moved values by up to 0.4 eV (about half their size), and a large molecule's typical ones by far more."], "members": [{"member": "amorphous ZrO₂", "note": "It's over 3 bonds. M and X stay bonded at 3 of them. A doubt at one of them: With the gas taken from the path's start, the film relaxes to a form 1.30 eV over its first, so energies over the bare film may be too high by as much, and the barrier off by as much.", "r²SCAN+rVV10": 1.77, "r²SCAN": 2.12, "rev-vdW-DF2": 1.94, "PBE0-D3(BJ)": 1.6}, {"member": "amorphous ZrSiO₄", "note": "It's over 3 bonds. M and X stay bonded at 2 of them. A doubt at one of them: With the gas taken from the path's start, the film relaxes to a form 0.23 eV over its first, so energies over the bare film may be too high by as much, and the barrier off by as much.", "r²SCAN+rVV10": 0.89, "r²SCAN": 1.2, "rev-vdW-DF2": 1.03, "PBE0-D3(BJ)": 0.88}, {"member": "amorphous Zr₂Al₂O₇", "note": "It's over 3 bonds. M and X stay bonded at 3 of them. A doubt at one of them: With the gas taken from the path's start, the film relaxes to a form 2.61 eV over its first, so energies over the bare film may be too high by as much, and the barrier off by as much.", "r²SCAN+rVV10": 2.36, "r²SCAN": 2.7, "rev-vdW-DF2": 2.53, "PBE0-D3(BJ)": 2.17}], "agreement": {"margin": 0.1, "all methods": {"on_each_member's_sign": {"agree": 3, "disagree": 0}, "on_each_pair's_order": {"agree": 3, "disagree": 0}}, "r²SCAN against r²SCAN+rVV10": {"on_each_member's_sign": {"agree": 3, "disagree": 0}, "on_each_pair's_order": {"agree": 3, "disagree": 0}, "mean_difference": 0.333, "mean_absolute_difference_as_percent_of_the_mean_size": 19.9, "mean_absolute_difference_in_changes_between_members_as_percent_of_their_mean_size": 2.7}, "rev-vdW-DF2 against r²SCAN+rVV10": {"on_each_member's_sign": {"agree": 3, "disagree": 0}, "on_each_pair's_order": {"agree": 3, "disagree": 0}, "mean_difference": 0.16, "mean_absolute_difference_as_percent_of_the_mean_size": 9.6, "mean_absolute_difference_in_changes_between_members_as_percent_of_their_mean_size": 2.0}, "PBE0-D3(BJ) against r²SCAN+rVV10": {"on_each_member's_sign": {"agree": 3, "disagree": 0}, "on_each_pair's_order": {"agree": 3, "disagree": 0}, "mean_difference": -0.123, "mean_absolute_difference_as_percent_of_the_mean_size": 7.4, "mean_absolute_difference_in_changes_between_members_as_percent_of_their_mean_size": 12.2}}}]}